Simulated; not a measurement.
{"formula": "AcFe2Cl8", "space_group": "P-1", "property": "refractive index and optical absorption", "method": {"name": "r²SCAN+U+rVV10 by independent particles, moved to HSE06's gap, without excitons, local fields, phonons or spin–orbit coupling", "program": "dft", "known_error": "We have no test on magnets, and in our tests on 54 other crystals with direct gaps over 1.2 eV, it missed the refractive index measured below the gap by 3% on average."}, "notes": ["In a magnet one shift for all transitions is crude, and those within an ion's own shell, which colour many such crystals, are missing.", "The onsets share the error of HSE06's gap. In our tests on 44 magnetic insulators of 3d metals, HSE06 missed the measured gap, mostly an edge of absorption, by 0.7 eV on average, and was usually too wide.", "Coordinates of k are in the reciprocal axes of the conventional cell.", "The remaining notes are on the crystal's structure and ground state.", "In our tests on five chlorides and bromides, the gap in r²SCAN with a U was up to 1.5 eV too narrow.", "r²SCAN+U+rVV10 can choose the wrong magnetic order, or give one to a crystal that really has none.", "With a U, an order of the d orbitals can distort a crystal far more than it really does."], "caution": "The crystal's structure or ground state is in some doubt; see the notes after the results.", "structure": {"cell": {"a": 7.237, "b": 7.824, "c": 11.418, "alpha": 87.18, "beta": 81.44, "gamma": 67.91}, "sites": [["Fe", "2i", 0.1609, 0.3164, 0.4028], ["Fe", "2i", 0.1979, 0.1933, 0.932], ["Ac", "2i", 0.1545, 0.8372, 0.3006], ["Cl", "2i", 0.1112, 0.7985, 0.5785], ["Cl", "2i", 0.1203, 0.3632, 0.616], ["Cl", "2i", 0.1197, 0.6276, 0.0856], ["Cl", "2i", 0.2251, 0.9489, 0.8323], ["Cl", "2i", 0.2256, 0.1372, 0.1227], ["Cl", "2i", 0.3954, 0.4507, 0.3396], ["Cl", "2i", 0.3987, 0.0036, 0.3817], ["Cl", "2i", 0.4178, 0.3195, 0.863]], "relaxed_in": "r²SCAN+U+rVV10 (U = 2.5 eV on Fe)", "starting_structure": "a calculated one from the Alexandria database"}, "values": {"refractive_index_at_long_wavelengths": 1.86, "electronic_permittivity": 3.46, "refractive_index_at_589_nm": 1.94, "refractive_index_at_589_nm_by_polarisation": {"at 55° from b": 1.89, "at 8° from c": 1.95, "at 36° from b": 1.98}, "birefringence_at_long_wavelengths": 0.065, "birefringence_at_589_nm": 0.096, "abbe_number": null, "onset_of_direct_absorption_at_1_per_μm_eV": 2.47, "onset_above_band_gap_eV": 1.02, "onset_of_direct_absorption_at_10_per_μm_eV": 3.66, "direct_absorption_at_589_nm_per_μm": 0, "efficiency_of_an_ideal_solar_cell_0.5_μm_thick_by_direct_absorption_percent": 6.9}, "ground_state": {"method": "r²SCAN+U+rVV10", "program": "dft", "energy_above_hull_meV_per_atom": 81, "magnetic_order": "ferrimagnetic"}, "notes_on_the_results": {"notes": ["Every transition is moved up by 0.73 eV, which makes the least direct gap 2.25 eV, as in HSE06. The band gap in HSE06 is 1.45 eV, and without a phonon or the flip of a spin nothing is absorbed between the two.", "The transition across r²SCAN+U+rVV10's least direct gap, at the zone-boundary point k = (0.5, 0, 0.5), is forbidden or nearly so: its Kane energy 2|p|²/m is under 0.01 eV. No transition at that point up to 3.0 eV higher has a mean Kane energy of 1 eV.", "Some polarisation reaches 1 per μm at 2.41 eV, and at 3.10 eV all of them do, a spread of 0.69 eV. The first polarisation lies at 50° from c and the last at 56° from b, 84° apart.", "Up to 9 eV, the mean ε₂, smoothed by 0.1 eV, has peaks of 1.6 at 3.9 eV, 1.4 at 6.0 eV and 1.8 at 7.0 eV.", "The mean index rises by 0.0865 from 656 to 486 nm, for an Abbe number of 10.9, which doesn't count, since the crystal absorbs at or near those wavelengths.", "Sunlight (AM1.5G) offers 31.0 mA/cm² above the band gap of 1.45 eV, of which a film 500 nm thick on a mirror, with no reflection at its front, absorbs 6.8 by direct transitions. With only the radiative loss of a perfect absorber with that gap, a film's efficiency would be 6.9%.", "The remaining notes are on the crystal's structure and ground state.", "The crystal's relaxation began in space group C2/m with 11 atoms in the primitive cell, and didn't keep that symmetry.", "Against the structure on which the magnetic orders were first compared, the lowest one's relaxation strains the crystal by up to 20.8% and shifts atoms by up to 1.34 Å."]}, "run_times": {"this_property": ["HSE06 single point with band energies (22 atoms, 8 k-points, bands at 4 k-points, spin-polarised): 88 s on 32 vCPUs (Intel Xeon).", "r²SCAN+U+rVV10 single point with independent-particle optics, 2 runs (22 atoms, 75 k-points, spin-polarised): 5.4 min (1 k-point for the optics, 84 empty bands) and 21 min (150 empty bands, k·p interpolation between the k-points) on 16 vCPUs.", "Together these used 7.7 vCPU-hours."]}}